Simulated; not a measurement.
{"formula": "Ba3MgIr2O9", "space_group": "P-3m1", "property": "Mössbauer parameters", "of": {"nucleus": "193Ir"}, "method": {"name": "r²SCAN", "program": "dft", "known_error": "These runs use the DFT code's usual PAW data, as the ground state did."}, "notes": ["The hyperfine field rests on the calculated magnetic order, leaves out its orbital and dipolar parts, which can be as large, and isn't given as a value. It has hardly been tested at this nucleus, and may be several times off.", "Spin–orbit coupling is left out, which can move the gradients at and beside Ir. In our tests it moved some heavy elements' by next to nothing, and Bi's in Bi₂Se₃ by over half.", "The gradients are those of the magnetic state, whose order, uneven filling of the orbitals or slight distortion can give a site a gradient or an asymmetry that the structure's symmetry forbids.", "The gradient at Ir depends on how its open d shell is filled, which spin–orbit coupling, left out here, can change. In our tests on four salts of Fe with nearly degenerate d orbitals, the splittings were mostly 1.6 to 3 times too large.", "The remaining notes are on the crystal's structure and ground state.", "Without a U, r²SCAN can turn an insulating oxide or halide with moments into a metal.", "The magnetic orders were compared without spin–orbit coupling, which is strong on Ir, and can change which is lowest.", "r²SCAN can give a metal moments that are too large, or that the real one lacks, and can choose the wrong order."], "caution": "The crystal's structure or ground state is in some doubt; see the notes after the results.", "structure": {"cell": {"a": 5.705, "c": 6.996}, "sites": [["Ba", "1a", 0, 0, 0], ["Ba", "2d", "1/3", "2/3", 0.3388], ["Mg", "1b", 0, 0, 0.5], ["Ir", "2d", "1/3", "2/3", 0.833], ["O", "3e", 0.5, 0, 0], ["O", "6i", 0.1726, 0.8274, 0.6748]], "relaxed_in": "r²SCAN", "starting_structure": "a calculated one from the Alexandria database"}, "values": {"sites": {"Ir": {"isomer_shift_mm_per_s": -0.35, "quadrupole_splitting_mm_per_s": -0.36, "Vzz_1e21_V_per_m2": -2.34, "asymmetry": 0, "Vzz_axis": "along c", "contact_hyperfine_field_T": null}}}, "ground_state": {"method": "r²SCAN", "program": "dft", "energy_above_hull_meV_per_atom": 9, "magnetic_order": "antiferromagnetic"}, "notes_on_the_results": {"notes": ["The parameters are for atoms at rest. Velocities are for the γ ray of 73 keV. The splitting has the sign of eQVzz, for the ground level's tabulated quadrupole moment Q of +751 mb (Stone, IAEA, INDC(NDS)-0833, 2021).", "At Ir, a coarser mesh of k-points changes the quadrupole splitting by 0.03 mm/s.", "At Ir the calculation gives a contact hyperfine field of size 61.6 T.", "By Löwdin's projections in the DFT code, Ir's d orbitals hold 6.80 electrons, and dxy + dx²−y² − (dxz + dyz)/2 − dz² is −0.02, with z along the axis of Vzz. These counts move charge from anions to cations, so they compare only between sites with like neighbours, and to about 0.03 electron. A positive imbalance makes Vzz more positive, but uneven p orbitals, which aren't counted, often outweigh it.", "The isomer shift is against Ir metal, from the density at the nucleus by a straight line that is fitted to the measured shifts of 7 sites. So few sites make the known error itself unsure, and five of them are complex ions, which we calculated in salts of our own choice.", "The remaining notes are on the crystal's structure and ground state.", "The Ir ions lie on a symmetry axis and, by a rough count from the net moment, may have their d level partly filled, and no run started from a Jahn–Teller distortion that alternates from ion to ion. So r²SCAN could have missed a gap that needs such a distortion, or an order of the orbitals or charges.", "Spin–orbit coupling takes the ground state's density of states at the Fermi level from 0.17 to 0.23 per eV per atom.", "By the formula's charges, its Ir has four 5d electrons, and in an octahedron spin–orbit coupling usually leaves such an ion with no moment (J = 0). So the real crystal may well have no moments on Ir, and no order of them. In our tests K₂OsBr₆ and Ba₂YIrO₆ kept their moments even with the coupling, though both are really non-magnetic (Warzanowski et al., doi:10.1103/PhysRevB.108.125120, 2023; and Hammerath et al., arXiv:1707.06027, 2017)."]}, "run_times": {"this_property": ["r²SCAN single point with electric field gradients (30 atoms, 243 k-points, spin-polarised): 31 s on 16 vCPUs (Intel Xeon).", "r²SCAN single point with electric field gradients on a coarser k-mesh as a check (30 atoms, 144 k-points, spin-polarised): 1.8 min on 4 vCPUs (Intel Xeon).", "r²SCAN single point (30 atoms, 288 k-points, spin-polarised): 46 s on 16 vCPUs (AMD EPYC).", "Together these used 28 vCPU-minutes."]}}